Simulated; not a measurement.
{"what": "The passage of one H₂ molecule from the gas through monolayer 1H-MoS₂ with a hole of one ring (three Mo and three S columns).", "series": ["Gases through monolayer 1H-MoS₂ with a hole of one ring (three Mo and three S columns) (the gas changes)", "H₂ through openings in monolayer 1H-MoS₂ (the opening changes)", "H₂ through sheets with a hole of one ring (three metal and three chalcogen columns) (the sheet changes)"], "method": "Plane-wave PAW DFT in VASP 6.6.1, with Gaussian smearing of 0.01 eV, and a correction of the energy for the cell's dipole. Structures, and every value that names no other method, are from r²SCAN+rVV10 on Γ alone, at its own lattice constant. Structures, paths and vibrations are on quicker settings (450 eV, coarser grids and softer datasets), and the values under energies are single points at 500 eV. At each minimum and top the next lower total moment was tried too. So was the next higher, if the free guest and the empty sheet have that much, if moments were opposed, or if the gap for turning a spin was under 1.2 eV. Where a low-lying state had two or more unpaired electrons on separate atoms, one start with those opposed was tried as well. The values of HSE06+D3(BJ), rev-vdW-DF2, RPBE+D3(0) are single points at those structures, from r²SCAN+rVV10's lowest spin state and any of another total within 0.4 eV, and not their own minima or saddles. D3 is added by the library dftd3, with no three-body term. Each value under energies includes the change that r²SCAN+rVV10 gave on a shifted 2×2 k-mesh. The periodic cell is neutral, with one guest, and the sheet free-standing, with no substrate or field. Spin is collinear, with no spin–orbit coupling. Energies are static, with no zero-point or thermal terms, except where they say so.", "search": "The learned potential PET-MAD-S 1.6 proposed the structures. It relaxed the gas from 36 random places and turns within the sheet, each at a fixed height and within 3.9 Å of the defect's middle, and from ten above it. From 6 of the lowest of those in which the gas and the sheet stayed whole, it pulled the gas out to both sides, which gave 6 whole ways through. r²SCAN+rVV10 followed the lowest from end to end, by our own optimiser: each image was relaxed across the path, with a spring to its proposed place, and the saddles of any highest humps were then converged with no spring. A saddle's order was tested only in the gas's own vibrations. For its well, r²SCAN+rVV10 also relaxed the gas from just over that middle, in two turns. Minima were relaxed in r²SCAN+rVV10 with every atom free and the cell fixed. No way was tried on which the gas comes out in pieces or changes atoms with the sheet, and reactions weren't searched for, so a lower route or minimum may exist.", "lab_check": "This kind missed four of its five marks against measurements, in r²SCAN+rVV10, one of them only for want of two rates. The barriers out of bilayer silica's cage for Ar, Kr and Xe are 1% under, 11% over and 22% over those that we infer from release temperatures on Ru (Zhong et al., Adv. Funct. Mater. 29, 1806583), so their rise from Ar to Xe is 57% too steep. Ten wells on graphene are 19% deeper in all than values scaled from graphite's, and neon's twice as deep. Three wells' heights are within 4%. Of twelve measured limits on rates through perfect sheets, ten are met, and for two we have no rate. We found no measured barrier for a known vacancy, boundary or hole, so those are unchecked.", "known_errors": "The search can miss a lower path or minimum. Eight random cases were searched again, harder and from another seed: seven gave the same within 2 meV, and one a top 16% higher. In cells 1.8 times as large, three cases on graphene and h-BN had tops and wells within 7%. The other functionals are at the main one's lattice constant, so part of their spread is strain. In graphene and h-BN, RPBE gains about 0.8 eV for each Å by which the sheet's bonds lengthen in all, which can be most of a low barrier, and rev-vdW-DF2 a third of that. On the chalcogenides that turns the relaxations' noise into up to 0.01 eV, or all of helium's well. ", "definitions": "Energies count from the free, relaxed gas and the empty sheet, unless they say otherwise. The path runs from above the sheet to below it. A height is that of the gas's centre of mass over the sheet's middle plane, as that lies about the opening. A well is a minimum in which the gas is whole, and none of its atoms lies within 1.2 times their covalent radii's sum of one of the sheet's. A minimum that fails that test counts as bonded, but for a noble gas's. The energy that is simply called the well's is that of the lowest before the path's first hump, or where the faces are alike, of any deeper one after its last, whose mirror image would come first. One within the opening is any between the first and last humps, and can lie outside the sheet. The contacts are the shortest, and the tightest for the atoms' covalent radii, and needn't be whole shells. An element's widening is the mean move, away from the gas and within the sheet's plane, of its atom that is nearest to the gas and any up to 0.3 Å further. A tilt is the angle of the molecule's axis from the upward normal.", "empty_sheet": {"cell": "Mo24S48", "lattice_constant_A": 3.176, "faces_are_alike": true, "widest_straight_channel_radius_to_the_nuclei_A": 3.45, "cell_moment_muB": 0, "largest_opposed_moments_in_the_atoms'_spheres_muB": {"HSE06+D3(BJ)": [0.58, -0.56]}, "gap_between_the_cells_levels_at_Γ_eV": {"HSE06+D3(BJ)": 0.88}, "about": "This is the lowest form that was found from starts near the plain cut. One whose atoms have hopped to other sites could be lower.", "largest_move_as_the_opening_relaxed_A": 0.22}, "free_gas": {"bonds_A": ["H–H 0.742"], "moment_muB": 0}, "outcome": "There is no barrier to give, as no path gave a reliable top. On the quicker settings the roughly relaxed images of one rise to about -0.01 eV from the free gas, though they may have skipped a higher point, or lie over a lower way. No well is given, as the one that was found proved unreliable. The search met a minimum in which the gas has bonded to the sheet, 0.69 eV under the free gas in r²SCAN+rVV10, which includes any change in the sheet's own form. The barrier to that wasn't calculated.", "energies": {"bonded_minimum_over_the_free_gas_eV": {"r²SCAN+rVV10": -0.69, "HSE06+D3(BJ)": -0.91, "rev-vdW-DF2": -0.56, "RPBE+D3(0)": -0.49}}, "bonded_minimum": {"height_A": -0.92, "from_the_axis_A": 2.02, "tilt_degrees": 90, "own_bonds_A": ["H–H 0.818"], "closest_contacts_A": ["H to Mo 1.97", "H to Mo 1.97"], "bader_charge_e": -0.02, "largest_move_of_a_sheet_atom_A": 0.09, "cell_moment_muB": 0, "largest_opposed_moments_in_the_atoms'_spheres_muB": {"r²SCAN+rVV10": [0.57, -0.57], "HSE06+D3(BJ)": [0.74, -0.74], "RPBE+D3(0)": [0.23, -0.23]}, "gap_between_the_cells_levels_at_Γ_eV": {"r²SCAN+rVV10": 0.51, "HSE06+D3(BJ)": 0.93}}, "structures": {"about": "Cartesian positions in Å, from r²SCAN+rVV10, of the guest and then of 24 of the sheet's atoms about its way.", "cell": [[14.29, 8.25, 0.0], [-14.29, 8.25, 0.0], [0.0, 0.0, 17.0]], "empty": ["Mo 4.66 -0.90 0.00", "Mo 3.16 1.83 0.00", "S 4.70 0.93 1.55", "S 4.70 0.93 -1.55", "S -3.15 3.60 1.56", "S -3.15 3.60 -1.55", "Mo -1.55 4.48 0.00", "S 0.00 3.46 1.52", "S 0.00 3.45 -1.51", "Mo 1.55 4.48 0.00", "S 3.15 3.60 1.56", "S 3.15 3.61 -1.56", "Mo 4.75 4.58 0.00", "Mo 0.00 -3.66 0.00", "S 1.55 -4.53 1.55", "S 1.55 -4.53 -1.56", "Mo 3.10 -3.58 0.00", "S 2.99 -1.72 1.51", "S 3.00 -1.72 -1.52", "S -2.99 -1.72 1.51", "S -2.99 -1.72 -1.51", "S -4.70 0.93 1.55", "S -4.70 0.93 -1.55", "Mo -3.16 1.83 0.00"], "bonded_minimum": ["H 1.55 1.36 -0.93", "H 1.96 0.65 -0.93", "Mo 4.65 -0.88 -0.01", "Mo 3.21 1.85 0.01", "S 4.72 0.92 1.57", "S 4.73 0.93 -1.57", "S -3.15 3.60 1.54", "S -3.16 3.60 -1.54", "Mo -1.54 4.51 -0.01", "S -0.02 3.47 1.50", "S -0.03 3.52 -1.55", "Mo 1.56 4.47 -0.01", "S 3.16 3.63 1.57", "S 3.17 3.63 -1.56", "Mo 4.75 4.58 0.01", "Mo -0.03 -3.66 0.00", "S 1.54 -4.53 1.54", "S 1.54 -4.54 -1.55", "Mo 3.13 -3.59 -0.01", "S 2.99 -1.75 1.48", "S 3.04 -1.79 -1.56", "S -3.00 -1.73 1.52", "S -3.00 -1.73 -1.50", "S -4.70 0.92 1.56", "S -4.71 0.92 -1.55", "Mo -3.18 1.81 0.00"]}, "run_times": ["r²SCAN+rVV10 relaxations of the perfect sheet's unit in VASP, at eight lattice constants (3 atoms): 1,317 s on 8 vCPUs (AMD EPYC).", "starting structures, relaxed by the learned potential PET-MAD-S 1.6, 2 runs (72 atoms): 32 to 167 s each on 4 vCPUs (AMD EPYC, Intel Xeon).", "r²SCAN+rVV10 relaxation in VASP, with any trials of other spin states, 8 runs (72 to 74 atoms): 2,685 to 22,193 s each on 32 vCPUs (AMD EPYC, Intel Xeon).", "r²SCAN+rVV10 relaxation in VASP, with any trials of other spin states (2 atoms): 126 s on 8 vCPUs (AMD EPYC).", "a search for resting places and paths, by the learned potential PET-MAD-S 1.6 (74 atoms): 678 s on 8 vCPUs (AMD EPYC).", "r²SCAN+rVV10 relaxation of one image across its path, in VASP, 82 runs (74 atoms): 876 to 5,887 s each on 16 vCPUs (AMD EPYC, Intel Xeon).", "r²SCAN+rVV10 search for a saddle in VASP, which didn't settle, 3 runs (74 atoms): 6,499 to 8,245 s each on 32 vCPUs (AMD EPYC, Intel Xeon).", "single points in VASP, with any trials of other spin states, by r²SCAN+rVV10, rev-vdW-DF2, RPBE+D3(0), 3 runs (72 to 74 atoms): 12,920 to 21,561 s each on 16 vCPUs (AMD EPYC, Intel Xeon).", "single points in VASP, with any trials of other spin states, by r²SCAN+rVV10, HSE06+D3(BJ), 3 runs (72 to 74 atoms): 12,497 to 22,311 s each on 32 vCPUs (AMD EPYC).", "the guest's vibrations by finite differences, in r²SCAN+rVV10, in VASP (2 atoms): 444 s on 8 vCPUs (Intel Xeon).", "single points in VASP, with any trials of other spin states, by r²SCAN+rVV10, rev-vdW-DF2, RPBE+D3(0) (2 atoms): 288 s on 8 vCPUs (AMD EPYC).", "single points in VASP, with any trials of other spin states, by r²SCAN+rVV10, HSE06+D3(BJ) (2 atoms): 114 s on 8 vCPUs (AMD EPYC).", "single points in VASP, with any trials of other spin states, by r²SCAN+rVV10 (2 atoms): 59 s on 8 vCPUs (Intel Xeon)."]}